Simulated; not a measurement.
{"formula": "KTlCl4", "space_group": "I4_1/a", "property": "band gap", "method": {"name": "HSE06, without phonons or spin–orbit coupling, but for the values that name the coupling", "program": "dft", "known_error": "In our tests on 150 semiconductors to which it gave 1 to 4 eV, HSE06 missed the measured gap by 0.3 eV on average, and was up to about 1 eV too narrow in ionic ones."}, "notes": ["The change that spin–orbit coupling makes to the gap is from HSE06 made self-consistent with it."], "caution": "The crystal's structure or ground state is in some doubt; see the notes after the results.", "values": {"band_gap_eV": 3.65, "gap_type": "direct", "valence_top_at": "Γ", "conduction_bottom_at": "Γ", "least_direct_gap_eV": 3.65, "band_gap_with_spin_orbit_eV": 3.64, "least_direct_gap_with_spin_orbit_eV": 3.64}, "structure": {"origin_choice": 2, "cell": {"a": 6.888, "c": 14.901}, "sites": [["K", "4a", 0, 0.25, 0.125], ["Tl", "4b", 0, 0.25, 0.625], ["Cl", "16f", 0.1733, 0.0037, 0.7138]], "relaxed_in": "r²SCAN+rVV10", "starting_structure": "a measured one from the Crystallography Open Database"}, "ground_state": {"method": "r²SCAN+rVV10", "program": "dft", "energy_above_hull_meV_per_atom": 0, "band_gap_eV": 2.73, "band_gap_with_spin_orbit_eV": 2.72, "magnetic_order": "none"}, "notes_on_the_results": {"notes": ["The remaining notes are on the crystal's structure and ground state.", "Only estimates put some other structures of this formula higher, so one may still be lower. They rest on stored DFT results in the DFT code's r²SCAN, shifted by a fit to the scale of the DFT code's r²SCAN+rVV10. Only the shift depends on structures that a learned potential relaxed."]}, "run_times": {"this_property": ["HSE06 single point with band energies (12 atoms, 32 k-points, bands at 2 k-points): 24 s on 16 vCPUs (AMD EPYC).", "HSE06 single point (12 atoms, 16 k-points): 10 s on 16 vCPUs (AMD EPYC).", "HSE06+SOC single point (12 atoms, 16 k-points): 49 s on 16 vCPUs (AMD EPYC).", "Together these used 22 vCPU-minutes."]}}